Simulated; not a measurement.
{"formula": "Cu2IrS4", "space_group": "Imma", "property": "optical response and colour of a metal", "method": {"name": "r²SCAN", "program": "dft", "known_error": "In our tests on 21 metals, its reflectance near 633 nm missed the measured one by 4 percentage points in the median, but by 19 to 28 in copper, TiN and AuAl₂, and in an earlier test by 38 in VN."}, "notes": ["The spectrum is that of independent particles, without local fields or spin–orbit coupling. The free electrons' damping isn't calculated, but taken as 0.1 eV. The transitions between bands are smeared by 0.1 eV, and their lifetimes, which would smooth peaks and dips, are left out.", "A reflectance is a flat surface's at normal incidence, and the colour is that of its mirror reflection in daylight. They and ε are means over polarisations. The film is free-standing and has that mean ε, and the sunlight is AM1.5G. The sphere is far smaller than the wavelength, and a value for a range is a mean over photon energy. The dip is the lowest clear local minimum from 390 to 750 nm, and its place is only rough.", "r²SCAN puts the filled d bands of Cu too high, so any transitions from them begin too low, in a true metal by some tenths of an eV.", "The lowest plasmon is taken as the first energy at which ε₁ rises through zero with an ε₂ under 2, or under 5 if that zero is sharp. The strongest peak of energy loss can lie far higher. Over 8 eV ε₁ often grazes zero, so the plasmon can be many eV wide, and another zero could have counted. Its energy hasn't been tested against measurement."], "structure": {"cell": {"a": 6.824, "b": 7.014, "c": 9.863}, "sites": [["Cu", "4c", 0.25, 0.25, 0.25], ["Cu", "4e", 0, 0.25, 0.6387], ["Ir", "4a", 0, 0, 0], ["S", "8h", 0, 0.0245, 0.2391], ["S", "8i", 0.2295, 0.25, 0.9964]], "relaxed_in": "r²SCAN", "starting_structure": "a calculated one from the Alexandria database"}, "values": {"unscreened_plasma_energy_of_free_electrons_eV": 2.15, "least_unscreened_plasma_energy_over_polarisations_eV": 1.83, "polarisation_of_plasmon_and_onset": "along b", "lowest_plasmon_eV": 21.13, "interband_onset_eV": null, "reflectance_percent": {"450 nm": 33, "550 nm": 30, "633 nm": 30, "650 nm": 32}, "permittivity_at_633_nm": {"ε1": 3.2, "ε2": 7.1}, "dip_in_reflectance": {"wavelength_nm": 610, "reflectance_percent": 29}, "interband_ε2": {"0.5 eV": 55, "0.75 eV": 27, "1 eV": 20, "1.25 eV": 11, "1.5 eV": 9.3, "2 eV": 6.9, "3 eV": 8.6, "5 eV": 4.9}, "colour_CIELAB": {"L*": 62, "a*": 0, "b*": -4, "C*": 4}, "sunlight_absorbed_by_an_opaque_piece_percent": 57, "daylight_through_a_10_nm_film_percent": 49, "width_of_hyperbolic_range_eV": 0.0, "absorption_of_a_small_sphere_in_water_um2_per_um3": {"400 to 700 nm": 17, "700 to 1350 nm": 11}, "mean_interband_ε2_from_800_to_2500_nm": 21}, "ground_state": {"method": "r²SCAN", "program": "dft", "energy_above_hull_meV_per_atom": 92, "magnetic_order": "none"}, "notes_on_the_results": {"notes": ["The free electrons' plasma energy is 2.15 eV (1.9 along a, 2.6 along b and 1.8 along c). The plasmon is given for light polarised along b, where the crystal conducts best. That polarisation's ε₁ first rises through zero at 1.76 eV, but with an ε₂ of 7.3 that is too damped to count as a plasmon. The lowest zero that is sharp, or has little loss, is the plasmon at 21.13 eV.", "Up to 8 eV, the mean ε₂ of the transitions between bands has local peaks of 8.9 at 3.2 eV and 7.6 at 6.6 eV. For light polarised along b, the ε₂ of the transitions between bands is already over 1 at 0.3 eV, the lowest energy that is looked at, so no onset is given. A clear window, in which it stays under 1 just above the plasmon, is looked for only where the plasmon lies under 5 eV.", "At 633 nm, depending on the polarisation, it reflects 31% along a, 27% along b and 33% along c, a contrast of 6 points.", "Between 0.5 and 5 eV, a small sphere of it in water absorbs with its most prominent peak at 3.77 eV, where its cross-section for each volume is 40 μm² per μm³ and ε is 0.89 + 4.5i for the polarisation that absorbs most. The sphere's plasmon needs ε₁ near −3.5 and a small ε₂.", "From 1.15 eV to 1.75 eV, ε₁ is negative for one polarisation and positive for another, and that is the widest of several such stretches. But to count as hyperbolic it has to be larger in size than ε₂ in both, and no such range is 0.05 eV wide. Within that stretch it comes nearest at 1.44 eV, where ε is −1.4 + 9.6i along a, −3.3 + 8.7i along b and 3.8 + 11i along c."]}, "run_times": {"this_property": ["r²SCAN single point with independent-particle optics (14 atoms, 288 k-points, 144-point k-mesh for the optics, 161 bands, k·p interpolation between the k-points): 2.6 min on 4 vCPUs (AMD EPYC)."]}}